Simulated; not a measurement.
{"formula": "Mg3P2", "space_group": "P4_2/nmc", "property": "electric field gradients and quadrupole couplings", "method": {"name": "r²SCAN", "program": "dft", "known_error": "In our tests on 74 crystals, 83 quadrupole couplings of various elements lay typically 10% from the measured ones, and within 25% four times in five, though small ones can be far off."}, "notes": ["The gradients are for atoms at rest. Vzz is the tensor's principal value of largest size. A coupling is the size of eQVzz/h, for the isotope's tabulated quadrupole moment Q (Stone, IAEA, INDC(NDS)-0833, 2021). A site's number counts its element's sites in the structure's order.", "The remaining notes are on the crystal's structure and ground state.", "The gap in r²SCAN is typically 20 to 30% too narrow, by our tests."], "caution": "Some of these results are doubtful; see the notes after them.", "values": {"sites": {"Mg1": {"Vzz_1e21_V_per_m2": 1.47, "asymmetry": 0.64, "Vzz_axis": "towards a neighbouring P", "isotope": "25Mg", "quadrupole_coupling_size_MHz": 7.07, "highest_NQR_line_MHz": 1.98}, "Mg2": {"Vzz_1e21_V_per_m2": -1.33, "asymmetry": 0.49, "Vzz_axis": "at 36° to its shortest bond (to P)", "isotope": "25Mg", "quadrupole_coupling_size_MHz": 6.4, "highest_NQR_line_MHz": 1.84}, "Mg3": {"Vzz_1e21_V_per_m2": 1.33, "asymmetry": 0.14, "Vzz_axis": "towards a neighbouring P", "isotope": "25Mg", "quadrupole_coupling_size_MHz": 6.41, "highest_NQR_line_MHz": 1.92}, "P1": {"Vzz_1e21_V_per_m2": -2.87, "asymmetry": 0.81}, "P2": {"Vzz_1e21_V_per_m2": 2.62, "asymmetry": 0.99}, "P3": {"Vzz_1e21_V_per_m2": -0.088, "asymmetry": 0.48}}}, "structure": {"origin_choice": 2, "cell": {"a": 8.485, "c": 12.095}, "sites": [["Mg", "8g", 0.25, 0.03, 0.1214], ["Mg", "8g", 0.25, 0.507, 0.3814], ["Mg", "8g", 0.25, 0.5255, 0.8582], ["P", "4c", 0.75, 0.25, 0.5026], ["P", "4d", 0.25, 0.25, 0.4794], ["P", "8f", 0.0078, 0.9922, 0.25]], "relaxed_in": "r²SCAN", "starting_structure": "a guess, made by putting other elements into another crystal's structure, and relaxing or resizing it with learned potentials"}, "ground_state": {"method": "r²SCAN", "program": "dft", "energy_above_hull_meV_per_atom": 24, "magnetic_order": "none"}, "notes_on_the_results": {"notes": ["Where the asymmetry is near 1, Vzz's sign and axis say little.", "The remaining notes are on the crystal's structure and ground state.", "The crystal lies 24 meV per atom above another structure of this formula, a measured one (COD 1011360) in space group Ia-3."]}, "run_times": {"this_property": ["r²SCAN single point with electric field gradients (40 atoms, 75 k-points): 13 s on 16 vCPUs (AMD EPYC)."]}}